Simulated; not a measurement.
{"material": "amorphous Zn₇₁Mg₂₉ oxide", "family": "amorphous oxide semiconductors", "design": {"base": "Zn", "second": "Mg", "second_percent": 29, "third": null, "third_percent": 0, "fourth": null, "fourth_percent": 0}, "nominal_atomic_percent": {"Mg": 14.5, "O": 50.0, "Zn": 35.5}, "method": "The learned potential PET-MAD-S 1.6 cooled 6 melts of about 100 atoms (starting temperature 2600 to 2800 K) at 57 to 63 K/ps, with its pressure corrected to DFT's, to 45% of their starting temperature, and then to 300 K in a few ps. r²SCAN+rVV10 then relaxed each glass's atoms and volume at 0 K. Springs kept the hot anions from pairing. So fast a quench leaves more disorder than a real glass has, and the composition may really crystallise or unmix. VASP then calculated the cells in r²SCAN+rVV10 at one k-point, without spin. A cell counts as relaxed if no force is over 0.15 eV/Å. A learned potential proposes how the ions follow a strain or a field, and directions in which it slides are pinned. That can leave one cell's modulus a fifth too high. The moduli are Voigt's averages, an upper bound. Neighbours are counted within 1.32 times the cation's usual distance to its three nearest anions, and their means are over the cations. The mean bond length averages each kind of bond's median. The formation energy is from the elements' crystals and molecules, whose runs had their own cutoff and k-meshes, with no correction. The electrons' responses are plain r²SCAN's. ε∞ is from our DFT code, by perturbation theory on a 3×3×3 mesh, with the cells as VASP had relaxed them. The ions' part of κ is VASP's, with Born charges from a finite field at one k-point. The spectrum is VASP's, of independent electrons on a 3×3×3 mesh, with the empty bands raised by HSE06's shift. Tauc's line is fitted where α is 30,000 to 200,000 per cm, and no gap is given where it ends well below the cells' lowest transitions. The index is at 633 nm, from our DFT code's ε∞, with that spectrum's dispersion.", "check_against_measurements": {"summary": "Against measurements on dense films and bulk glasses of oxides and oxynitrides, this method's mean error, and its root-mean-square error in a change, were: density 1% low and 5% (45 cases); Young's modulus 18% low and 21% (29 cases); index 1% high and 3% (34 cases); dielectric constant κ 3% low and 37% (76 cases); Tauc gap 13% low and 23% (31 cases, and 1 with no value). Over amorphous materials of all sorts, they were 1% high and 2% for 50 bond lengths, and 1% high and 13% for 53 coordination numbers. No formation energy or thermal conductivity was compared. Those cases had ε∞ from VASP's finite field at one k-point, so the index and κ with our DFT code's ε∞ haven't been compared with measurements.", "properties": {"density": {"bar": "met", "least_change_taken_as_resolved": "12%"}, "Young's modulus": {"bar": "missed, with an error in a change of 21% (23% among films), against a bar of 11% and 64% for predicting no change", "least_change_taken_as_resolved": "26%"}, "refractive index": {"bar": "missed, with an error in a change of 4.1% among films, against a bar of 3.5% and 19% for predicting no change", "least_change_taken_as_resolved": "7%"}, "dielectric constant κ": {"bar": "missed, with an error in a change of 37% (45% among films), against a bar of 15% and 90% for predicting no change", "least_change_taken_as_resolved": "57%"}, "mean bond length": {"bar": "missed, with an error in a change of 2.7% among films, against a bar of 2% and 22% for predicting no change", "least_change_taken_as_resolved": "4%"}, "mean coordination number": {"bar": "missed, with an error in a change of 13% (15% among films), against a bar of 10% and 69% for predicting no change", "least_change_taken_as_resolved": "17%"}}}, "density_g_per_cm3": {"mean": 4.749, "standard_error": 0.046, "cells": 6}, "youngs_modulus_gpa": {"mean": 91.338, "standard_error": 2.913, "cells": 6}, "refractive_index": {"mean": 2.006, "standard_error": 0.013, "cells": 4}, "static_dielectric_constant": {"mean": 11.776, "standard_error": 0.517, "cells": 4}, "mean_coordination": {"mean": 4.123, "standard_error": 0.028, "cells": 6}, "mean_bond_length_angstrom": {"mean": 1.983, "standard_error": 0.003, "cells": 6}, "formation_energy_ev_per_atom": {"mean": -1.885, "standard_error": 0.007, "cells": 6}, "reuss_lower_bound_on_youngs_modulus_gpa": 81.117, "neighbours": {"Mg": {"O": {"number": 4.437, "median_distance_angstrom": 1.994}}, "O": {"Mg": {"number": 1.287, "median_distance_angstrom": 1.994}, "Zn": {"number": 2.837, "median_distance_angstrom": 1.979}}, "Zn": {"O": {"number": 3.995, "median_distance_angstrom": 1.979}}}, "notes_on_the_results": {"remarks": ["HSE06's highest filled and lowest empty levels at Γ, which may be a defect's, lie 2.45, 2.79, 2.41, 2.92 eV apart in the cells. It puts the six levels on each side of the gap 1.25 eV further apart, on average, than r²SCAN does.", "No Tauc gap is given, since the fitted line ends below the cells' lowest transitions.", "The cells' own indices are 2.025, 1.991, 2.030, 1.976, and those cells' mean density is 4.779 g/cm³."]}, "run_times": ["r²SCAN response to a field in our DFT code, 4 runs (98 to 102 atoms): 24 to 31 s each on one H100."]}